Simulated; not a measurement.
{"film": "amorphous In–Ga–Zn oxide (In:Ga:Zn = 1:3:2)", "defect": "one added H", "method": "Plane-wave PAW DFT in VASP 6.6.1, with the potentials In_d, Ga_d_GW, Zn, O and H, at 450 eV, in a periodic amorphous cell of about 72 metal atoms, made self-consistent at the one k-point (¼, ¼, ¼). Each run begins with a rough one in PBEsol, which in a charged cell gives a BRMIX warning, as it starts from neutral atoms. Every run is a single point at a structure that r²SCAN relaxed in our DFT code, in a cell that a learned potential had quenched. A defect's structure is a minimum from a search about one site. It needn't be the lowest there, nor its charge the stable one. The cell has one defect for about 100 O, and a uniform background cancels any charge. Its O are matched to the perfect film's by the least movement, which also names any vacant site, and a distance from the defect is from the nearest of that site and its H. r²SCAN and LAK are meta-GGAs, and HSE06 is a screened hybrid. A quadrupole coupling, as NMR sees it, is C_Q = eQV_zz/h, where V_zz is the largest principal value in size of the electric field gradient at the nucleus, with the atoms at rest and no spin. η is that tensor's asymmetry, from 0 to 1, and near 1 the sign of C_Q means little. Q is 2.85783 for ²H, −25.58 for ¹⁷O, 772 for ¹¹⁵In, 107 for ⁷¹Ga and 122 for ⁶⁷Zn, in mb (Pyykkö, Mol. Phys. 116, 1328, 2018), the last good to 8%. The cores are frozen, so their polarisation is left out. The atoms described are any H, any hydroxyl's O, the nearest metal to any H on metal and, where electrons are trapped, the nearby metal or pair of metals whose spheres gain most s electrons in r²SCAN. Beside an H, those must also match the metals that hold the electrons in our DFT code. If that leaves no O or no metal, the most changed one is added, which is that within 4 Å whose 1s level the defect moves most, up or down. In, Ga and Zn count as bonded to O within 2.65, 2.35 and 2.5 Å, and to H within 2.45, 2.2 and 2.25, and H to O within 1.3.", "film's_making": "The film is modelled by 8 cubic, periodic and stoichiometric cells of 168 atoms, with no surface and no hydrogen of their own. A learned potential cooled each from a melt, at 10 K/ps from 1,900 to 700 K, at no pressure. r²SCAN relaxed the cells to zero pressure, though a cube keeps a shear stress of about 1 GPa, and aged them: it put a vacancy (neutral, and +2) or a proton at each O, or a hydride beside each metal atom, relaxed, undid that and relaxed again, and kept any form that was over 0.04 eV lower with no O–O or metal–metal bond. A wider search can still find lower ones. A sputtered or ALD film isn't made so, and its structure may differ.", "known_errors": "Against PySCF's r²SCAN with all electrons in 11 small molecules, the gradients at In, Ga and Zn were on average 10 to 12% too small with the usual potentials, and 2 to 4% with semicore ones, which free the next s and p shells. With either they were about 4% too small at O, and 3% too large at H. In four cells of amorphous InGaZnO₄, semicore potentials raised In's by 10%, Ga's by 9% and Zn's by 4%. No value here is corrected for that. In five defects' cells with the usual potentials, a cutoff of 600 eV or four k-points moved an element's in r²SCAN by under 1% on average. No larger cell was tried, and no second code has repeated a film.", "lab_check": "Against seven measured couplings of Zn, Ga and O in crystalline oxides and hydroxides, r²SCAN's median miss was 20%, which misses our bar of 15%, LAK's 20% and HSE06's 18%. r²SCAN's were 20 to 26% too small at three Ga, 43% at the one Zn, and up to 17% too large at three O. With semicore potentials, which we tried afterwards, its median miss was 18%. We found none at In or H, or in a film.", "series": "Quadrupole couplings: added H atoms in amorphous In–Ga–Zn oxide (In:Ga:Zn = 1:3:2)", "cell": {"name": "cell 5, site 98", "atoms_with_no_defect": "In12 Ga36 Zn24 O96", "side_Å": 12.89, "film's_density_g/cm³": 5.48}, "charge": "−1", "hydrogen_is": "H on metal", "atoms_within_4_Å_of_the_defect_or_described_below,_by_their_numbers_in_this_cell,_xyz_in_Å": "H 168: 0.00 0.00 0.00; Zn 67: -1.25 0.97 0.00; Ga 47: 1.33 -1.55 -0.87; O 163: 0.30 -1.05 -2.31; O 151: 0.73 -2.34 0.72; O 159: 2.39 -0.08 -0.96; Zn 62: 0.24 -1.37 2.33; O 115: -0.62 0.32 2.68; O 83: -0.16 2.59 0.99; Ga 20: 0.82 1.57 2.25; O 134: -0.92 1.49 -2.32; O 81: -2.89 -0.23 0.45; O 98: 1.93 0.01 2.27; In 0: 1.16 0.90 -2.66; In 5: 3.33 0.49 0.78; O 79: 2.37 2.42 1.13; Ga 43: 1.22 3.36 -0.15; O 167: -2.50 2.54 -0.22; In 7: -0.97 -3.54 0.33; O 135: 2.00 2.62 -1.70; O 96: -2.44 -2.78 -0.85; O 133: -1.74 -2.75 2.12; Ga 39: -3.63 -1.33 -0.93", "about_this_form": ["This form came from a search for H on metal, which usually isn't the lowest at this charge: in r²SCAN a hydroxyl beside a metal–metal bond is often lower."], "nuclei": [{"nucleus": "²H of atom 168", "is": "an H on metal", "neighbours_(and_how_many_O_each_metal_has)": "Zn at 1.58 Å (4 O); nearest O at 2.56 and 2.56 Å", "C_Q_MHz": {"r²SCAN": 0.069, "LAK": 0.071, "HSE06": 0.071}, "η": {"r²SCAN": 0.07, "LAK": 0.08, "HSE06": 0.07}}, {"nucleus": "¹⁷O of atom 134", "is": "the most changed O within 4 Å", "neighbours_(and_how_many_O_each_metal_has)": "Ga at 1.86 Å (5 O), Zn at 2.00 Å (5 O), In at 2.20 Å (6 O), Zn at 2.40 Å (4 O)", "from_the_defect_Å": 2.91, "in_the_perfect_film": "Ga at 1.88 Å (4 O), Zn at 2.08 Å (5 O), Zn at 2.14 Å (4 O), In at 2.28 Å (6 O)", "moved_from_there_Å": 0.19, "in_the_perfect_film_in_r²SCAN": {"C_Q_MHz": -1.63, "η": 0.23}, "C_Q_MHz": {"r²SCAN": 3.83, "LAK": 3.71, "HSE06": 3.96}, "η": {"r²SCAN": 0.47, "LAK": 0.45, "HSE06": 0.51}}, {"nucleus": "⁶⁷Zn of atom 67", "is": "the nearest metal to an H on metal", "neighbours": "O at 2.02, 2.08, 2.19 and 2.40 Å; H at 1.58 Å; nearest metal Zn at 2.81 Å", "from_the_defect_Å": 1.58, "in_the_perfect_film": "O at 1.97, 1.97, 1.98 and 2.14 Å; nearest metal Zn at 2.81 Å", "moved_from_there_Å": 0.33, "in_the_perfect_film_in_r²SCAN": {"C_Q_MHz": -18.2, "η": 0.66}, "C_Q_MHz": {"r²SCAN": -34.7, "LAK": -35.5, "HSE06": -36.2}, "η": {"r²SCAN": 0.82, "LAK": 0.83, "HSE06": 0.79}}], "other_atoms_within_4_Å": {"columns": "the atom (and its neighbours), its distance from the defect in Å, C_Q in MHz in the perfect film in r²SCAN, the same here in r²SCAN, LAK and HSE06, and η here in r²SCAN", "rows": ["Ga 47 (4 O) 2.22 -17.3 -15.2 -15.3 -15.7 0.81", "O 163 (InGa2) 2.56 4.34 5.22 4.89 5.42 0.69", "O 151 (InGaZn2) 2.56 2.44 -2.52 -2.43 -2.56 0.95", "O 159 (In2GaZn, was In2Ga) 2.58 4.29 2.98 2.78 3.13 0.45", "Zn 62 (5 O) 2.71 19.9 22.1 22.6 22.8 0.75", "O 115 (Ga2Zn) 2.77 4.14 4.09 3.84 4.24 0.61", "O 83 (Ga2Zn2) 2.77 -1.63 2.80 2.74 2.89 0.10", "Ga 20 (5 O) 2.86 9.0 -11.9 -12.0 -12.4 0.66", "O 81 (InGaZn2) 2.94 3.06 2.78 2.65 2.91 0.09", "O 98 (InGaZn2) 2.98 3.01 3.19 3.08 3.30 0.20", "In 0 (6 O) 3.04 116 187 185 197 0.41", "In 5 (5 O) 3.46 -324 -293 -291 -307 0.84", "O 79 (InGa2Zn) 3.57 -1.51 -1.80 -1.67 -1.91 0.67", "Ga 43 (5 O) 3.57 11.3 15.2 15.3 15.5 0.16", "O 167 (GaZn4, was Zn4) 3.57 1.87 3.62 3.40 3.78 0.50", "In 7 (5 O) 3.69 -251 240 236 253 0.51", "O 135 (InGa2) 3.71 5.54 5.74 5.41 5.92 0.44", "O 96 (InGa2) 3.80 4.71 4.96 4.64 5.19 0.58", "O 133 (In2GaZn) 3.88 2.63 2.80 2.62 2.97 0.36", "Ga 39 (4 O) 3.97 -20.9 -20.7 -20.8 -21.5 0.53"]}, "run_times": ["r²SCAN ground state, with core levels and field gradients, in VASP, 2 runs (168 to 169 atoms): 504 to 639 s each on 16 vCPUs (Intel Xeon).", "LAK ground state, with core levels and field gradients, in VASP (169 atoms): 973 s on 16 vCPUs (AMD EPYC).", "HSE06 ground state, with core levels and field gradients, in VASP (169 atoms): 4,033 s on 16 vCPUs (Intel Xeon)."]}